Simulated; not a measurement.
{"formula": "CrPd6Ag", "space_group": "P4/mmm", "property": "orbital make-up of the electronic states", "method": {"name": "r²SCAN, with Löwdin's projections of the states", "program": "our DFT code", "known_error": "In our tests on 61 crystals, our DFT code and VASP agreed within 0.05 eV on a centre and 1 point on a share nine times in ten, but another choice of orbitals often changes a share by 10 to 60% of itself, and typically moves a centre by 0.1 eV, or by 0.3 for an early metal's d and 0.7 for a metal's p."}, "notes": ["Our DFT code projects the states on free atoms' orbitals, made orthogonal by Löwdin's method, and our own script averages over energy, so counts and shares are approximate.", "A shell's centre is the mean energy of the middle 80% of its filled states, over all its element's atoms, and its marks are the means around their 10% and 90% points. Its count includes its share of the bonds, so a formally empty shell has one too.", "Energies are from the Fermi level, and states are counted down to −12 eV, or −17 for Cr 3d. A shell may have gaps between its marks, so its centre is a mean and needn't be a level. Weight in a distant band can pull a mark far out, and the centre too.", "Densities of states are of both spins, and are converged to about 5%, except beside narrow peaks and in dips. Those at the Fermi level are averaged over about 0.1 eV, so beside a steep edge they take in its tail.", "The rest of the states lies in shells that aren't named, such as most elements' outer s, or in no orbital, as between the atoms. Most metals' empty p shells aren't projected on, so their neighbours' counts and shares take in part of that weight.", "The remaining notes are on the crystal's structure and ground state.", "r²SCAN puts the magnetic metals Cr, Fe and Co too low in energy beside many of their compounds, so one that has been made can seem unstable, most of all where that element is among its competing phases.", "r²SCAN can give a metal moments that are too large, or that the real one lacks, and can choose the wrong order."], "values": {"filled_shells": {"Cr 3d": {"electrons_per_atom": 4.8, "centre_eV": -1.84, "lower_mark_eV": -4.3, "upper_mark_eV": -0.3}, "Pd 4d": {"electrons_per_atom": 9.3, "centre_eV": -2.54, "lower_mark_eV": -4.6, "upper_mark_eV": -0.6}, "Ag 4d": {"electrons_per_atom": 9.8, "centre_eV": -4.26, "lower_mark_eV": -5.3, "upper_mark_eV": -1.9}}, "states_at_the_fermi_level_per_eV_per_atom": 1.2, "mean_states_per_eV_per_atom_in_ranges_from_the_fermi_level": {"−1.5 to 0 eV": 1.62, "−0.3 to 0 eV": 1.53, "0 to 0.3 eV": 0.84, "0 to 1.5 eV": 0.42}, "shares_at_the_fermi_level_percent": {"Pd 4d": 79, "Cr 3d": 13, "Ag 4d": 1, "the rest": 7}, "states_at_the_fermi_level_per_eV_per_atom_of_its_element": {"Cr 3d": 1.24, "Pd 4d": 1.27, "Ag 4d": 0.1}}, "structure": {"cell": {"a": 3.927, "c": 7.821}, "sites": [["Cr", "1a", 0, 0, 0], ["Pd", "1c", 0.5, 0.5, 0], ["Pd", "1d", 0.5, 0.5, 0.5], ["Pd", "4i", 0, 0.5, 0.2417], ["Ag", "1b", 0, 0, 0.5]], "relaxed_in": "r²SCAN", "starting_structure": "a calculated one from the Alexandria database"}, "ground_state": {"method": "r²SCAN", "program": "our DFT code", "energy_above_hull_meV_per_atom": 5, "magnetic_order": "antiferromagnetic"}, "notes_on_the_results": {"notes": ["Within 1.5 eV of the Fermi level the density of states, per eV and atom and averaged over about 0.1 eV, is highest (2.14) at −1.45 eV. Within 1.5 eV of the Fermi level it is lowest (0.29) at +0.45 eV."]}, "run_times": {"this_property": ["Our DFT code, r²SCAN single point with density of states (16 atoms, 7×7×7 k-mesh, 13×13×13 k-mesh for the density of states, spin-polarised): 75 s on 16 vCPUs (AMD EPYC)."]}}